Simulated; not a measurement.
{"formula": "BaI2", "space_group": "Pnma", "property": "relaxed structure and ground state", "method": {"name": "r²SCAN", "program": "VASP 6.6.1", "in_general": "The crystal is relaxed with density functional theory in VASP, a plane-wave PAW code, using r²SCAN, a meta-GGA functional, with spin. DFT starts from a learned potential's guess (PET-MAD or PET-OMat) where that lies near the starting structure, and from the starting structure too where the guess goes far. A few collinear magnetic orders are tried wherever a moment survives, and the relaxation keeps the starting symmetry unless such an order lowers it. All this is at 0 K, for perfectly ordered crystals, without zero-point energy, spin–orbit coupling, a Hubbard U or long-range dispersion forces. VASP gives the energies, forces and stresses, and our own optimiser moves the atoms and the cell, with the stress corrected for the finite cutoff.", "caveats": ["Spin–orbit coupling, which is left out, may narrow this gap. In our tests on 207 iodides, pooled over methods from PBE and r²SCAN to hybrids and G₀W₀, it took 0.2 eV off the gap in the median, and up to 0.5."]}, "structure": {"cell": {"a": 8.978, "b": 5.362, "c": 10.778}, "sites": [["Ba", "4c", 0.2472, 0.25, 0.1165], ["I", "4c", 0.0238, 0.25, 0.8339], ["I", "4c", 0.1429, 0.25, 0.4283]], "relaxed_in": "r²SCAN", "starting_structure": "a measured one from the Crystallography Open Database", "before_relaxation": {"space_group": "Pnma", "cell": {"a": 8.922, "b": 5.304, "c": 10.695}, "sites": [["Ba", "4c", 0.2366, 0.25, 0.1215], ["I", "4c", 0.029, 0.25, 0.8387], ["I", "4c", 0.1393, 0.25, 0.4265]]}}, "values": {"volume_Å3_per_atom": 43.23, "density_g_per_cm3": 5.01, "formation_energy_eV_per_atom": -2.088, "cohesive_energy_eV_per_atom": 3.6, "band_gap_eV": 3.85, "least_direct_gap_eV": 3.85, "magnetic_order": "none"}, "measured": ["Measured at an unlisted temperature: a = 8.922 Å, b = 5.304 Å and c = 10.695 Å (Brackett et al., Journal of Physical Chemistry 67, 2132, 1963; COD 1527184). The relaxed volume is 2.5% larger. In the measured cell, the relaxed fractional coordinates put every atom within 0.11 Å of its measured place."], "notes_on_the_results": {"notes": ["Relaxed BaI₂: space group Pnma, 12 atoms in the primitive cell, 43.23 Å³ per atom, 5.01 g/cm³", "Neighbours: Ba has 9 I (7 at 3.49 to 3.66 and 2 at 4.11 Å). I1 has 5 Ba (1 at 3.65, 2 at 3.66 and 2 at 4.11 Å). I2 has 4 Ba (1 at 3.49, 2 at 3.50 and 1 at 3.59 Å).", "Formation energy: −2.088 eV per atom, from bcc Ba (space group Im-3m) and solid I₂ (space group Cmce).", "Cohesive energy: 3.60 eV per atom, from free atoms. The elements' own are Ba 2.03, I 1.25. These all leave out spin–orbit coupling, which usually lowers a free atom's energy more than a bound one's, and so would probably lower the crystal's cohesive energy by up to about 0.21 eV per atom.", "Magnetism: no moments survive from a start with parallel spins.", "Band gap (r²SCAN): 3.85 eV, direct, at Γ. The valence bands are as high at a point near k = (0.33, 0.22, 0), to within 0.01 eV. Spin–orbit coupling, which is left out, may narrow this gap. In our tests on 207 iodides, pooled over methods from PBE and r²SCAN to hybrids and G₀W₀, it took 0.2 eV off the gap in the median, and up to 0.5. Here k is in the reciprocal axes of the conventional cell."]}, "run_times": {"this_calculation": ["VASP, r²SCAN single point (12 atoms, 12 k-points, spin-polarised, light settings): 2.6 min on 4 vCPUs (AMD EPYC).", "The learned potential PET-OMat, finite-difference Hessian to precondition DFT's relaxation, 2 runs (12 atoms): 10 to 11 s each on 4 vCPUs (AMD EPYC).", "VASP, r²SCAN relaxation (12 atoms, 12 k-points, 3 steps): 5.0 min on 4 vCPUs (AMD EPYC).", "VASP, r²SCAN relaxation (12 atoms, 54 k-points, 3 steps): 5.4 min on 16 vCPUs (Intel Xeon).", "VASP, r²SCAN single point with band energies (12 atoms, 24 k-points, bands at 72 k-points): 5.4 min on 16 vCPUs (Intel Xeon).", "Together these used 3.4 vCPU-hours."]}}